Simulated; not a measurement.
{"formula": "TbScO3", "space_group": "Pnma", "property": "the gap and the moments in a hybrid functional", "method": {"name": "a hybrid functional, starting from the crystal as relaxed in r²SCAN", "program": "dft", "settings": {"hybrid": "PBE0"}, "run_in": "PBE0", "as_run": ["The DFT code calculated the crystal as relaxed in r²SCAN, with no atom moved, in PBE0, which has 25% exact exchange at every range, with the rest of exchange and correlation from PBE."], "in_general": "Bands and any moments are made self-consistent in the hybrid from the ground state's magnetic order, with atoms held and without spin–orbit coupling. The less a crystal screens, the more exact exchange it needs. In our tests against 125 nonmagnetic solids' measured gaps, HSE06 was mostly nearer where PBE0 gave under 5 eV, which averaged 0.5 too wide. PBE0 was nearer above. Beyond 6.5 eV both fell short. The DFT code gives the levels and the moments, and our own scripts find the band edges among them.", "caveats": ["The 4f electrons of Tb are held in the core, so these bands lack their levels, some of which may really lie inside a gap.", "Our PAW files hold the 4f electrons of Tb in the core, as those of a trivalent ion, so its 4f moments and levels are left out unless a method treats that shell by name."]}, "notes": ["The DFT code calculated the crystal as relaxed in r²SCAN, with no atom moved, in PBE0, which has 25% exact exchange at every range, with the rest of exchange and correlation from PBE.", "The 4f electrons of Tb are held in the core, so these bands lack their levels, some of which may really lie inside a gap."], "values": {"band_gap_by_PBE0_in_eV": 7.1}, "structure": {"cell": {"a": 5.726, "b": 7.915, "c": 5.434}, "sites": [["Tb", "4c", 0.063, 0.25, 0.4802], ["Sc", "4a", 0, 0, 0], ["O", "4c", 0.4464, 0.25, 0.627], ["O", "8d", 0.1945, 0.5664, 0.6919]], "relaxed_in": "r²SCAN", "starting_structure": "a measured one from the Crystallography Open Database"}, "notes_on_the_results": {"notes": ["Band gap (PBE0): 7.10 eV, direct, at Γ. r²SCAN's own gap is 5.07 eV, and direct."]}, "run_times": {"this_calculation": ["PBE0 single point with band energies (20 atoms, 24 k-points, bands at 4 k-points): 79 s on 16 vCPUs (Intel Xeon)."]}}